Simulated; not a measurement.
{"formula": "CsAuPuSe3", "space_group": "Cmcm", "property": "Mössbauer parameters", "of": {"nucleus": "197Au"}, "method": {"name": "r²SCAN+rVV10", "program": "dft", "known_error": "Those of linear gold(I) were 11 to 38% too small, and those of square-planar gold(III) up to 1.9 mm/s off, most of all where the measured one is near zero. These runs use the DFT code's usual PAW data, as the ground state did."}, "notes": ["The hyperfine field rests on the calculated magnetic order, leaves out its orbital and dipolar parts, which can be as large, and isn't given as a value. It has hardly been tested at this nucleus, and may be several times off.", "Spin–orbit coupling is left out, which can move the gradients at and beside Au and Pu. In our tests it moved some heavy elements' by next to nothing, and Bi's in Bi₂Se₃ by over half.", "The gradients are those of the magnetic state, whose order, uneven filling of the orbitals or slight distortion can give a site a gradient or an asymmetry that the structure's symmetry forbids.", "The remaining notes are on the crystal's structure and ground state.", "A partly filled 5f shell has several states in r²SCAN, and a calculation can end in one that is up to 0.1 eV per atom above the lowest, with another gap and another ranking of the magnetic orders.", "r²SCAN puts the filled 5f levels of plutonium too high and the empty ones too low, so the real gap may be much wider than r²SCAN's.", "r²SCAN+rVV10 can choose the wrong magnetic order, or give one to a crystal that really has none."], "caution": "The crystal's structure or ground state is in some doubt; see the notes after the results.", "structure": {"cell": {"a": 4.221, "b": 15.637, "c": 10.742}, "sites": [["Cs", "4c", 0, 0.2536, 0.25], ["Au", "4c", 0, 0.546, 0.25], ["Pu", "4a", 0, 0, 0], ["Se", "4c", 0, 0.9403, 0.25], ["Se", "8f", 0, 0.3796, 0.5395]], "relaxed_in": "r²SCAN+rVV10", "starting_structure": "a calculated one from the Alexandria database"}, "values": {"sites": {"Au": {"isomer_shift_mm_per_s": null, "quadrupole_splitting_mm_per_s": -1.23, "Vzz_1e21_V_per_m2": -11.6, "asymmetry": 0.14, "Vzz_axis": "along c", "contact_hyperfine_field_T": null}}}, "ground_state": {"method": "r²SCAN+rVV10", "program": "dft", "energy_above_hull_meV_per_atom": 0, "magnetic_order": "antiferromagnetic", "kind_of_order_is_decided_in_this_method": false}, "notes_on_the_results": {"notes": ["The parameters are for atoms at rest. Velocities are for the γ ray of 77.3 keV. The splitting has the sign of eQVzz, for the ground level's tabulated quadrupole moment Q of +547 mb (Stone, IAEA, INDC(NDS)-0833, 2021).", "At Au the isomer shift comes out as −0.61 mm/s.", "At Au the calculation gives a contact hyperfine field of size 8.9 T.", "By Löwdin's projections in the DFT code, Au's d orbitals hold 9.65 electrons, and dxy + dx²−y² − (dxz + dyz)/2 − dz² is +0.08, with z along the axis of Vzz. These counts move charge from anions to cations, so they compare only between sites with like neighbours, and to about 0.03 electron. A positive imbalance makes Vzz more positive, but uneven p orbitals, which aren't counted, often outweigh it.", "The isomer shift is against a source in Pt, from the density at the nucleus by a straight line that is fitted to the measured shifts of 12 sites. It misses those by nearly a fifth of their range, so the shift isn't given as a value.", "The remaining notes are on the crystal's structure and ground state.", "The ground state's moments on plutonium are the spins alone, without the orbital moments that spin–orbit coupling brings. The real moments on plutonium, and their order, may be quite different, or they may vanish.", "The magnetic order is undecided, since the lowest states are too close to rank with confidence.", "We don't give the band gap with spin–orbit coupling, which is in doubt."]}, "run_times": {"this_property": ["r²SCAN+rVV10 single point with electric field gradients (24 atoms, 60 k-points, spin-polarised): 4.4 min on 16 vCPUs (Intel Xeon).", "r²SCAN+rVV10 single point (24 atoms, 60 k-points, spin-polarised): 15 min on 16 vCPUs (Intel Xeon).", "Together these used 5.2 vCPU-hours."]}}